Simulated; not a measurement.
{"formula": "SrTa4O11", "space_group": "P6_322", "property": "second-order optical susceptibility", "method": {"name": "the symmetry of the structure as r²SCAN relaxed it, within 0.03 Å", "program": "dft", "known_error": "It is exact for that structure, but the relaxation can lose a weak distortion, and can't find one that the starting structure's symmetry forbids."}, "notes": ["It is zero at low frequency, since the point group allows only d₁₄ = −d₂₅, which Kleinman's symmetry forbids there. At higher frequencies d₁₄ needn't be zero.", "The values leave out spin–orbit coupling.", "The remaining notes are on the crystal's structure and ground state.", "In a wide-gap oxide of Ti, V, Nb, Ta, Mo or W, the gap in r²SCAN is typically 0 to 15% below the measured edge of absorption, by our tests.", "With spin–orbit coupling a gap in r²SCAN is usually too narrow, so it needn't be nearer the real one than the gap without."], "structure": {"cell": {"a": 6.263, "c": 12.356}, "sites": [["Sr", "2c", "1/3", "2/3", 0.25], ["Ta", "2d", "1/3", "2/3", 0.75], ["Ta", "6g", 0.6433, 0, 0], ["O", "4f", "1/3", "2/3", 0.0342], ["O", "6g", 0.2448, 0, 0], ["O", "12i", 0.0624, 0.4343, 0.6542]], "relaxed_in": "r²SCAN", "starting_structure": "a measured one from the Crystallography Open Database"}, "values": {"powder_d_pm_per_V": 0.0, "largest_d_with_pump_and_harmonic_polarised_alike_pm_per_V": 0.0}, "ground_state": {"method": "r²SCAN", "program": "dft", "energy_above_hull_meV_per_atom": 0, "magnetic_order": "none"}}